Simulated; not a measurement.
{"formula": "Ti2CS", "space_group": "P6_3/mmc", "property": "sound speeds, the Debye temperature, and rough estimates of the thermal conductivity", "method": {"name": "Christoffel's equation for sound, starting from the crystal as relaxed in BEEF-vdW", "program": "VASP 6.6.1", "run_in": "BEEF-vdW", "by_quantity": ["Debye temperature, longitudinal speed of sound, transverse speed of sound: BEEF-vdW, from the elastic constants"], "in_general": "The elastic constants, from strained cells in the ground state's own method, give the speeds and the Debye temperature. Cahill's model gives the conductivity of a glass, and Slack's formula a rough one for the crystal, with no scattering calculated and the anharmonicity guessed from Poisson's ratio. In our test on 51 measured crystals, with r²SCAN's elastic constants, Slack's was typically off by a factor of 2.6, either way. The ground state's own program gives the stresses. Our own scripts fit the elastic constants to them, and apply the published formulas."}, "values": {"longitudinal_sound_speed_of_a_polycrystal_in_km/s": 8.73, "shear_sound_speed_of_a_polycrystal_in_km/s": 5.35, "Debye_mean_of_the_sound_speeds_in_km/s": 5.89, "highest_sound_speed_in_any_direction_in_km/s": 9.03, "lowest_sound_speed_in_any_direction_in_km/s": 5.02, "acoustic_impedance_of_a_polycrystal_in_MRayl": 40.4, "Debye_temperature_from_the_elastic_constants_in_K": 755, "least_lattice_thermal_conductivity_at_300_K_by_Cahill's_model_in_W/(m_K)": 1.45, "lattice_thermal_conductivity_at_300_K_by_Slack's_formula_in_W/(m_K)": null}, "structure": {"cell": {"a": 3.208, "c": 11.258}, "sites": [["Ti", "4f", "1/3", "2/3", 0.5989], ["C", "2a", 0, 0, 0], ["S", "2c", "1/3", "2/3", 0.25]], "relaxed_in": "BEEF-vdW", "starting_structure": "a measured one from the Crystallography Open Database"}, "notes_on_the_results": {"notes": ["Sound, from the elastic constants by VASP's BEEF-vdW: in a polycrystal 8.73 km/s lengthwise and 5.35 in shear, from a bulk modulus of 176 GPa, a shear modulus of 132 GPa and a density of 4.63 g/cm³. Its acoustic impedance is 40.4 MRayl.", "The three waves' speeds in km/s are 8.40, 5.84 and 5.02 along a; 8.69, 5.84 and 5.84 along c. Over all directions they range from 5.02 to 9.03.", "Debye temperature: 755 K, from a mean speed of 5.89 km/s, which is over the single crystal's directions and weights the slowest waves most.", "Cahill's model gives 1.45 W/(m K) at 300 K for the conductivity that its lattice would have as a glass, which is roughly the least that it could have.", "In BEEF-vdW it is a metal, whose electrons carry and scatter heat, so Slack's estimate is left out."]}, "run_times": {"this_calculation": ["The learned potential PET-OMat, finite-difference Hessian to precondition DFT's relaxation, 4 runs (8 atoms): 9 to 10 s each on 4 vCPUs (AMD EPYC), summing to 38 s.", "VASP, BEEF-vdW relaxation in a fixed cell for the elastic constants, 4 runs (8 atoms, 2,646 k-points, 3 steps): 8.9 to 32 min each on 16 vCPUs (AMD EPYC), summing to 80 min.", "Together these used 21 vCPU-hours."]}}